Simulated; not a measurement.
{"formula": "TiPd2", "space_group": "I4/mmm", "property": "plasma frequency and Fermi velocity", "method": {"name": "r²SCAN", "program": "The DFT code and BoltzTraP2 26.3.1", "known_error": "In our tests on 28 metals, its plasma frequencies missed the measured ones by 13% in the median and were mostly too high, most of all in the magnets Fe and FeSn, at 1.7 and 2.6 times the measured."}, "notes": ["BoltzTraP2 interpolated the bands from 957 irreducible k-points. The sums over the Fermi surface are at 300 K, without spin–orbit coupling. The plasma frequency is Drude's, unscreened. All electrons are taken to have one mean free path λ, which isn't calculated. Correlations that make electrons heavier are left out."], "structure": {"cell": {"a": 3.244, "c": 8.681}, "sites": [["Ti", "2a", 0, 0, 0], ["Pd", "4e", 0, 0, 0.3429]], "relaxed_in": "r²SCAN", "starting_structure": "a calculated one from the Materials Project"}, "values": {"plasma_frequency_eV": 4.48, "rms_fermi_velocity_1e5_m_per_s": 4.27, "resistivity_times_mean_free_path_1e-16_ohm_m2": 11.6, "lowest_plasma_frequency_eV": 3.23, "highest_plasma_frequency_eV": 4.98, "resistivity_times_mean_free_path_along_best_axis_1e-16_ohm_m2": 9.39, "resistivity_times_mean_free_path_along_worst_axis_1e-16_ohm_m2": 22.2}, "ground_state": {"method": "r²SCAN", "program": "dft", "energy_above_hull_meV_per_atom": 0, "magnetic_order": "none"}, "notes_on_the_results": {"notes": ["The plasma frequency is 4.98 eV in the ab plane and 3.23 along c, with a root mean square of 4.48.", "The resistivity times λ is 9.39 × 10⁻¹⁶ Ω m² in the ab plane and 22.2 along c, with a harmonic mean of 11.6."]}, "run_times": {"this_property": ["r²SCAN single point with band energies, 5 runs (3 atoms, 972 k-points): from 4 s (bands at 153 k-points) to 12 s (bands at 957 k-points) on 4 vCPUs (AMD EPYC), summing to 34 s.", "BoltzTraP2, band interpolation and Boltzmann transport, 3 runs (3 atoms, 2 bands): from 8 s (153 irreducible k-points) to 11 s (957 irreducible k-points) on 4 vCPUs (AMD EPYC), summing to 27 s.", "Together these used 4.1 vCPU-minutes."]}}